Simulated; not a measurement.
{"formula": "Li2PbPaBr8", "space_group": "P-1", "property": "magnetic ground state among collinear orders", "method": {"name": "r²SCAN+rVV10", "program": "dft", "known_error": "On compounds of Ce, Yb and the actinides in our tests, it told rightly whether a magnet has a net moment or is an antiferromagnet in 29 of 41, and gave moments to 30 of 43 that have no magnetic order. Its competing phases and elements may have used any of our builds. Put on one zero, their energies agreed within 0.13 meV per atom in nine of ten, but about one magnetic run in fifty ended in another state."}, "notes": ["The moments are spins alone, and a site's is that within a sphere whose radius is about 0.4 of its atom's shortest bond.", "The values with spin–orbit coupling rest on a further run, with no atom moved and the spins started along c. All the others leave it out.", "Few compounds of Pa have been made, so a missing competing phase is likelier than usual.", "A partly filled 5f shell has several states in r²SCAN, and a calculation can end in one that is up to 0.1 eV per atom above the lowest, with another gap and another ranking of the magnetic orders.", "The moments on protactinium are the spins alone, without the orbital moment, which opposes the spin and is usually as large or larger. The real moments on protactinium, and their order, may be quite different, or they may vanish.", "r²SCAN puts the filled 5f levels of protactinium too high and the empty ones too low, so the real gap may be much wider than r²SCAN's, as it was by 1.5 to 2 eV in our tests of three dioxides.", "With spin–orbit coupling a gap in r²SCAN+rVV10 is usually too narrow, so it needn't be nearer the real one than the gap without."], "caution": "Some of these results are doubtful; see the notes after them.", "values": {"magnetic_order": "ferromagnetic", "kind_of_order_is_decided_in_this_method": false, "net_moment_μB_per_formula_unit": 1.0, "magnetisation_T": 0.03, "site_moments_μB": {"Pa": 0.97}, "with_spin_orbit": {"sizes_of_spin_moments_μB": {"Pa": 0.89}, "net_spin_moment_μB_per_formula_unit": 0.94}, "without_it_on_the_same_k_points": {"sizes_of_spin_moments_μB": {"Pa": 0.97}, "net_spin_moment_μB_per_formula_unit": 1.0}}, "structure": {"cell": {"a": 6.79, "b": 6.917, "c": 8.763, "alpha": 71.98, "beta": 89.99, "gamma": 78.55}, "sites": [["Li", "2i", 0.4607, 0.3515, 0.1748], ["Pb", "1a", 0, 0, 0], ["Pa", "1b", 0, 0, 0.5], ["Br", "2i", 0.1236, 0.2375, 0.6741], ["Br", "2i", 0.0976, 0.2683, 0.2013], ["Br", "2i", 0.3823, 0.7514, 0.5428], ["Br", "2i", 0.4137, 0.738, 0.0666]], "relaxed_in": "r²SCAN+rVV10", "starting_structure": "a calculated one from the Alexandria database"}, "ground_state": {"method": "r²SCAN+rVV10", "program": "dft", "energy_above_hull_meV_per_atom": 44}, "notes_on_the_results": {"notes": ["The lowest orders that were compared lie within 1 meV per magnetic atom of each other, so in this method the crystal would order only below about 10 K, if at all, unless other pairs of spins couple more strongly.", "The magnetic order is undecided, since the lowest states are too close to rank with confidence. One of them has opposed spins and no net moment, and the values are for another.", "This is the lowest state found from nine collinear starts. With the full k-points, and relaxed only where that promised a gain, the best other state, in which the share of Pa–Pa pairs that are opposed is none at 6.79 Å, none at 6.92 Å and all at 8.76 Å, lies within 0.1 meV per Pa of it."]}}